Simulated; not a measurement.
{"formula": "Sr2EuPtO6", "space_group": "P2_1/c", "property": "Bader charges", "method": {"name": "r²SCAN, with Bader's analysis of the density", "program": "our DFT code", "known_error": "In our tests on over 100 crystals, our DFT code's and VASP's mean charges of an element differed by 0.01 e in the median, and by about 0.3 e at most, in perchlorates, where our DFT code's match a calculation with all the electrons."}, "notes": ["A Bader charge is not an oxidation state: in a salt it's usually smaller, and in an alloy it also counts how the atoms share the space.", "Our own script averages the atoms' charges, and gives any maximum of the density on a bond between two like atoms of a non-metal or metalloid to those atoms.", "Electrons between the atoms, as in an electride, count as an atom's unless the density has a maximum there.", "The values leave out spin–orbit coupling.", "The remaining notes are on the crystal's structure and ground state.", "r²SCAN can make the volume of a compound of divalent Eu 5% too small. It also binds trivalent Eu too weakly, by about 0.6 eV for each Eu atom beyond its usual error, in our test against measurement.", "The magnetic orders were compared without spin–orbit coupling, which is strong on Pt, and can change which is lowest.", "r²SCAN can give a metal moments that are too large, or that the real one lacks, and can choose the wrong order."], "caution": "The crystal's structure or ground state is in some doubt; see the notes after the results.", "values": {"mean_charges_e": {"Sr": 1.62, "Eu": 2.02, "Pt": 1.8, "O": -1.18}, "mean_basin_volumes_Å3": {"Sr": 16.6, "Eu": 14.3, "Pt": 11.7, "O": 13.6}}, "structure": {"cell": {"a": 5.818, "b": 5.877, "c": 10.043, "beta": 124.98}, "sites": [["Sr", "4e", 0.2612, 0.0399, 0.7513], ["Eu", "2a", 0, 0, 0], ["Pt", "2d", 0.5, 0, 0.5], ["O", "4e", 0.1855, 0.021, 0.267], ["O", "4e", 0.2724, 0.698, 0.0412], ["O", "4e", 0.3493, 0.2271, 0.0443]], "relaxed_in": "r²SCAN", "starting_structure": "a guess, made by putting other elements into another crystal's structure, and relaxing or resizing it with learned potentials"}, "ground_state": {"method": "r²SCAN", "program": "our DFT code", "energy_above_hull_meV_per_atom": 0, "magnetic_order": "ferrimagnetic"}, "notes_on_the_results": {"notes": ["The remaining notes are on the crystal's structure and ground state.", "Its Eu has a moment of about 6 μB, which marks it as trivalent, or nearly so. The real trivalent ion has no moment in its ground state, since its orbital moment, which is left out here, cancels its spin. r²SCAN also puts its one empty majority-spin 4f level at or just above the Fermi level, which closes any real gap or makes it far too narrow.", "r²SCAN puts europium's filled 4f states too high, which often closes a gap, and then makes its magnetic order unreliable. In that functional the crystal's electrons nearly fill whole bands, so the real one may well be a semiconductor."]}, "run_times": {"this_property": ["Our DFT code, r²SCAN single point with Bader charges (20 atoms, 300 k-points, spin-polarised): 5.8 min on 16 vCPUs (Intel Xeon)."]}}